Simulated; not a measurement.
{"formula": "CuZnF5", "space_group": "C2/c", "property": "band gap and magnetic moments under pressure", "method": {"name": "r²SCAN, from cells of slightly less and more volume with the shape and atoms relaxed, at 0 K", "program": "dft", "known_error": "In our tests of r²SCAN on nine mostly stiff crystals without moments, the gap's dE/d ln V was on average 1.0 eV from the measured one and its dE/dP 7 meV per GPa, though a soft crystal's error per GPa can be many times that, and those tests say nothing of a magnet's slopes."}, "notes": ["The remaining notes are on the crystal's structure and ground state.", "r²SCAN can choose the wrong magnetic order, or give one to a crystal that really has none."], "caution": "The crystal's structure or ground state is in some doubt; see the notes after the results.", "structure": {"cell": {"a": 8.291, "b": 6.092, "c": 8.312, "beta": 128.44}, "sites": [["Cu", "4c", 0.25, 0.25, 0], ["Zn", "4e", 0, 0.2206, 0.25], ["F", "4e", 0, 0.8438, 0.25], ["F", "8f", 0.1381, 0.2036, 0.1349], ["F", "8f", 0.3086, 0.0519, 0.5327]], "relaxed_in": "r²SCAN", "starting_structure": "a calculated one from the Alexandria database"}, "values": {"gap_slope_with_pressure_meV_per_GPa": null, "gap_slope_with_log_volume_eV": null, "least_direct_gap_slope_with_log_volume_eV": null, "log_moment_slope_with_log_volume": null, "hydrostatic_bulk_modulus_GPa": null}, "ground_state": {"method": "r²SCAN", "program": "dft", "energy_above_hull_meV_per_atom": 41, "band_gap_eV": 1.02, "magnetic_order": "antiferromagnetic"}, "notes_on_the_results": {"notes": ["Under pressure the cell's shape doesn't follow smoothly, so the numbers that follow may be far off, and don't count as results. With 2% less and more volume (steps of 0.02 in ln V), and the shape and atoms relaxed, in the same magnetic order, the pressure changes by +1.71 and −1.50 GPa, which is a bulk modulus of 80.2 GPa. Each 1% of volume changes a by 0.33%, b by 0.45% and c by 0.18%, and the angles too. The r²SCAN gap changes by −11 meV when squeezed and by +24 meV when stretched. Those make no single slope. The squeezed side alone gives a dE/d ln V of 0.55 eV and the stretched side 1.22, and neither counts as a result. The least direct gap changes by −11 meV when squeezed and by +24 meV when stretched. Those make no single slope. The squeezed side alone gives a dE/d ln V of 0.55 eV and the stretched side 1.22, and neither counts as a result. The integral of the spin density's size, which is 0.26 μB per atom, changes by +0.30% when squeezed and by −0.35% when stretched, so d ln m/d ln V is −0.16.", "The remaining notes are on the crystal's structure and ground state.", "The crystal's relaxation moved far from the starting structure.", "In its magnetic order, a distortion strains the crystal by up to 1.2% and shifts atoms by up to 0.09 Å, which is averaged out in the structure that is given.", "Without a U, the gap in r²SCAN of a compound with moments on an open d shell can be several times too narrow."]}, "run_times": {"this_property": ["r²SCAN relaxation in a fixed cell, 11 runs (28 atoms, 120 k-points, spin-polarised): from 41 s (1 step) to 2.2 min (4 steps) on 16 vCPUs (Intel Xeon), summing to 17 min.", "r²SCAN single point with band energies, 3 runs (28 atoms, 120 k-points, spin-polarised): from 35 s (bands at 38 k-points) to 99 s (bands at 37 k-points) on 16 vCPUs (Intel Xeon), summing to 3.0 min.", "Together these used 5.3 vCPU-hours."]}}